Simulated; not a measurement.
{"formula": "BaZn2Sb2", "space_group": "Pnma", "property": "surface energy and work function", "of": {"face": "(0 0 1)", "termination": "Ba, with Sb at 0.19 Å beneath it as cut"}, "method": {"name": "r²SCAN+rVV10 on a slab", "program": "dft", "known_error": "In our r²SCAN tests, work functions were 0.2 eV too low on average and up to 0.7 (37 faces of 16 crystals), and five elements' mean surface energies within 21% of measurement; compounds' are untested."}, "notes": ["The surface stress is rough: in our test on one face of a metal, it went from 0.8 to 1.9 N/m with the mesh and the thickness.", "The cut breaks 12.7 Ba–Sb (3.48 to 3.73 Å), 12.7 Ba–Zn (3.53 to 3.89 Å) and 4.2 Zn–Sb (2.65 Å) bonds per nm², for the two new faces together.", "The slab is bare and stoichiometric. A learned potential (PET-OMat) chose its cut and starting positions, from which r²SCAN+rVV10 relaxed it. A reconstruction may have been missed, and no other thickness was tried.", "The values leave out spin–orbit coupling."], "caution": "Some of these results are doubtful; see the notes after them.", "structure": {"cell": {"a": 10.523, "b": 4.495, "c": 11.578}, "sites": [["Ba", "4c", 0.2452, 0.25, 0.1775], ["Zn", "4c", 0.0516, 0.25, 0.8801], ["Zn", "4c", 0.0975, 0.25, 0.4513], ["Sb", "4c", 0.3501, 0.25, 0.4628], ["Sb", "4c", 0.476, 0.25, 0.8385]], "relaxed_in": "r²SCAN+rVV10", "starting_structure": "a calculated one from the Materials Project", "slab": {"atoms": 20, "thickness_A": 11.6, "surface_cell": {"a": 4.5, "b": 10.52, "gamma": 90.0}}}, "values": {"surface_energy_J_per_m2": 0.71, "work_function_eV": null, "tensile_surface_stress_averaged_over_directions_N_per_m": -0.3, "outer_atoms_move_out_from_slab_middle_A": {"Ba": -0.47}}, "ground_state": {"method": "r²SCAN+rVV10", "program": "dft", "energy_above_hull_meV_per_atom": 0, "magnetic_order": "none"}, "notes_on_the_results": {"notes": ["The crystal has next to no gap, but the slab has one of 0.39 eV, and its Fermi level is taken at the middle of that. So its levels are unreliable, and aren't given as values.", "Relaxing moves Zn atoms by up to 1.0 Å, so the values are of a face that has rearranged, and may no longer end as it was cut.", "Another cut of this face gives 0.66 J/m².", "The remaining notes are on the crystal's structure and ground state.", "Learned potentials relaxed some other structures of this formula and put them higher, and DFT didn't calculate them, so one may still be lower.", "In r²SCAN+rVV10, a gap as narrow as this crystal's is often half the real one, or less."]}, "run_times": {"this_property": ["The learned potential PET-OMat, first guess at the structure, which DFT may not use (20 atoms): 13 s on 4 vCPUs (Intel Xeon).", "The learned potential PET-OMat, screening and relaxations of candidate slabs, 3 runs (at most 112 atoms): from 48 s (1 face) to 6.2 min (12 faces) on 16 vCPUs (AMD EPYC), summing to 8.1 min.", "r²SCAN+rVV10 relaxation in a fixed cell, 4 runs (cell with vacuum): from 32 s (20 atoms, 36 k-points, 6 steps) to 71 s (20 atoms, 36 k-points, 8 steps) on 16 vCPUs (AMD EPYC), summing to 3.2 min.", "r²SCAN+rVV10 single point, 7 runs: from 29 s (20 atoms, 455 k-points) to 69 s (40 atoms, 52 k-points, cell with vacuum) on 16 vCPUs (AMD EPYC), summing to 4.8 min.", "r²SCAN+rVV10 single point with band energies, 4 runs (bands at 21 k-points, cell with vacuum): from 40 s (20 atoms, 78 k-points) to 1.7 min (40 atoms, 52 k-points) on 16 vCPUs (AMD EPYC), summing to 4.3 min.", "Together these used 5.5 vCPU-hours.", "These runs were for 4 cuts of its faces together."]}}